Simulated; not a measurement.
{"formula": "Ba2SnTe3", "space_group": "C2/c", "property": "Seebeck coefficient against doping and temperature", "of": {"carriers": "holes"}, "method": {"name": "Boltzmann equation at a constant relaxation time, on r²SCAN's bands with spin–orbit coupling and without rVV10", "program": "The DFT code and BoltzTraP2 26.3.1", "known_error": "In our only tests with gaps over 1 eV in r²SCAN, on three oxides and TiCoSb, whose gaps reach 2.2 eV, it fell short of all 14 measured coefficients, typically by a third."}, "notes": ["BoltzTraP2 interpolated the bands from 716 k-points that symmetry leaves distinct, and misses further points near the edges by about 1 meV.", "Each mass is that of one parabolic band with as many holes and the same conductivity or Seebeck coefficient.", "The values without an axis are for grains of all orientations side by side. In so low a symmetry the axes are the conductivity's principal ones, which are found anew at each doping and temperature.", "While one sign of carrier conducts, the coefficient depends on how the relaxation time changes with energy, and not on its length. The second set of values has scattering in proportion to the density of states, which in doped crystals missed measurements by more, nearly always falling short, and sometimes had the wrong sign.", "The highest power factor is sought among the dopings of 10¹⁷ to 10²¹ per cm³ that give the coefficient the carriers' own sign, and leave the Fermi level within 0.5 eV of the gap.", "Doping only moves the Fermi level in the static crystal's bands, which is crude at 10²¹ per cm³. Phonon drag and polarons are left out, and whether the crystal can be so doped or so heated isn't calculated.", "The remaining notes are on the crystal's structure and ground state.", "The gap in r²SCAN+rVV10 is typically 20 to 30% too narrow, by our tests."], "caution": "Some of these results are doubtful; see the notes after them.", "structure": {"cell": {"a": 15.257, "b": 6.917, "c": 9.625, "beta": 108.39}, "sites": [["Ba", "8f", 0.1691, 0.0009, 0.0845], ["Sn", "4e", 0, 0.474, 0.25], ["Te", "4e", 0, 0.0443, 0.25], ["Te", "8f", 0.155, 0.4994, 0.5776]], "relaxed_in": "r²SCAN+rVV10", "starting_structure": "a calculated one from the Alexandria database"}, "values": {"net_doping_per_cm3": [1e+18, 1e+19, 1e+20, 1e+21], "seebeck_coefficient_microvolt_per_K": {"300 K": [685, 487, 293, 114], "600 K": [750, 551, 353, 155], "900 K": [771, 573, 374, 172]}, "seebeck_coefficient_with_scattering_by_density_of_states_microvolt_per_K": {"300 K": [580, 383, 198, 67], "600 K": [703, 504, 309, 132], "900 K": [756, 558, 361, 172]}, "seebeck_coefficient_by_axis_microvolt_per_K": {"best conducting": {"300 K": [689, 490, 294, 106], "600 K": [743, 545, 346, 146], "900 K": [764, 566, 367, 164]}, "second": {"300 K": [672, 474, 283, 116], "600 K": [748, 550, 352, 155], "900 K": [770, 572, 373, 171]}, "third": {"300 K": [698, 501, 307, 130], "600 K": [766, 568, 370, 172], "900 K": [786, 588, 389, 187]}}, "conductivity_over_relaxation_time_1e18_per_ohm_m_s": {"300 K": [0.015, 0.15, 1.5, 12], "600 K": [0.0099, 0.098, 0.97, 8.4], "900 K": [0.0073, 0.073, 0.72, 6.4]}, "conductivity_over_relaxation_time_by_axis_1e18_per_ohm_m_s": {"best conducting": {"300 K": [0.022, 0.22, 2.2, 17], "600 K": [0.014, 0.14, 1.4, 12], "900 K": [0.01, 0.1, 1.0, 8.7]}, "second": {"300 K": [0.014, 0.14, 1.4, 10], "600 K": [0.0089, 0.089, 0.87, 7.5], "900 K": [0.0066, 0.066, 0.65, 5.7]}, "third": {"300 K": [0.0088, 0.088, 0.86, 7.4], "600 K": [0.0065, 0.065, 0.64, 5.8], "900 K": [0.0052, 0.052, 0.52, 4.8]}}, "undoped_seebeck_coefficient_microvolt_per_K": {"900 K": -934}, "undoped_seebeck_coefficient_with_scattering_by_density_of_states_microvolt_per_K": {"900 K": -1062}, "undoped_seebeck_coefficient_by_axis_microvolt_per_K": {"best conducting": {"900 K": -1022}, "second": {"900 K": -752}, "third": {"900 K": -369}}, "undoped_conductivity_over_relaxation_time_1e18_per_ohm_m_s": {"900 K": 0.00025}, "undoped_conductivity_over_relaxation_time_by_axis_1e18_per_ohm_m_s": {"best conducting": {"900 K": 0.00059}, "second": {"900 K": 9.8e-05}, "third": {"900 K": 6.1e-05}}, "undoped_carriers_of_each_sign_per_cm3": {"900 K": 3300000000000000.0}, "fermi_level_below_the_valence_band_top_eV": {"300 K": [-0.14, -0.08, -0.01, 0.07], "600 K": [-0.34, -0.22, -0.1, 0.03], "900 K": [-0.56, -0.39, -0.21, -0.01]}, "conductivity_mass_in_electron_masses": {"300 K": [1.9, 1.9, 1.9, 2.4], "600 K": [2.9, 2.9, 2.9, 3.4], "900 K": [3.9, 3.9, 3.9, 4.4]}, "seebeck_mass_in_electron_masses": {"300 K": [4.4, 4.4, 4.5, 4.2], "600 K": [3.6, 3.6, 3.6, 3.2], "900 K": [2.9, 2.9, 2.8, 2.5]}, "highest_power_factor_over_relaxation_time_1e10_W_per_m_K2_s": {"300 K": 18, "600 K": 21, "900 K": 19}, "doping_at_that_power_factor_per_cm3": {"300 K": 5e+20, "600 K": 6e+20, "900 K": 7e+20}, "seebeck_coefficient_at_that_power_factor_microvolt_per_K": {"300 K": 172, "600 K": 195, "900 K": 200}, "gap_of_these_bands_eV": 1.88}, "ground_state": {"method": "r²SCAN+rVV10", "program": "dft", "energy_above_hull_meV_per_atom": 51, "magnetic_order": "none"}, "notes_on_the_results": {"notes": ["The bands have a gap of 1.88 eV, against a gap of 1.96 eV without spin–orbit coupling.", "Within 0.3 eV of their top, the valence bands have maxima at a point near k = (0.2, 0, −0.4) (2 valleys), at the zone-boundary point k = (0.5, 0.5, −0.5) (2 valleys, 0.02 eV lower), at the zone-boundary point k = (0.5, 0.5, 0) (2 valleys, 0.03 eV lower) and at a point near k = (0.4, 0, 0.04) (2 valleys, 0.13 eV lower). Here k is in the reciprocal axes of the conventional cell. Valleys with a barrier of under 15 meV between them count as one.", "The undoped values hang on the gap, and the coefficient above all on the assumption that electrons and holes have the same relaxation time. At 900 K they hold only for a perfect crystal, since a real one's defects can outnumber so few carriers. At 900 K the coefficient can be tens of μV/K off, since the sums count no state over 18 kT from the Fermi level. At 300 and 600 K the gap is too wide for the sums to give them."]}, "run_times": {"this_property": ["r²SCAN single point (12 atoms, 30 k-points): 15 s on 4 vCPUs (AMD EPYC).", "r²SCAN single point (12 atoms, 100 k-points): 11 s on 16 vCPUs (AMD EPYC).", "r²SCAN single point with band energies, 2 runs (12 atoms, 30 k-points): 15 s (bands at 67 k-points) and 25 s (bands at 56 k-points) on 16 vCPUs.", "r²SCAN single point with band energies (12 atoms, 30 k-points, bands at 17 k-points): 22 s on 4 vCPUs (AMD EPYC).", "r²SCAN+SOC single point with band energies, 6 runs (12 atoms, 30 k-points): from 23 s (bands at 31 k-points) to 4.0 min (bands at 194 k-points) on 16 vCPUs, summing to 14 min.", "BoltzTraP2, band interpolation and Boltzmann transport (12 atoms, 16 bands, 716 irreducible k-points): 18 s on 4 vCPUs (AMD EPYC).", "BoltzTraP2, band interpolation and search for valleys (12 atoms, 16 bands, 716 irreducible k-points): 14 s on 4 vCPUs (AMD EPYC).", "Together these used 4.1 vCPU-hours."]}}